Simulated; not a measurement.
{"formula": "BiTeI", "space_group": "P3m1", "property": "the electronic and static permittivities, Born charges and optical vibrations at Γ", "method": {"name": "the dielectric response, starting from the crystal as relaxed in PBE+D3", "program": "our DFT code", "run_in": "PBE+D3", "as_run": ["Our DFT code calculated the response to a field and the vibrations at Γ by perturbation theory in PBE+D3, for the relaxed crystal. The k-mesh may be coarse for the vibrations. It wasn't refined further, since a small error in their forces would change the static permittivity by under 4%."], "by_quantity": ["birefringence: PBE+D3, of the electrons alone, at long wavelengths; in size", "refractive index: PBE+D3, of the electrons alone, at long wavelengths"], "in_general": "Perturbation theory gives the electronic permittivity and, except in most magnets, the Born charges. Where it can't take the ground state's functional, another stands in. Harmonic vibrations give the ions' part. Against measurements, r²SCAN's electronic permittivity was typically 5% off (HSE06's 2%), at worst 31% high or 66% low, and the top frequency 3%. Across 120 crystals, r²SCAN's static permittivity was typically 4% off below 20, and 21% above. Our DFT code gives the electrons' response and force constants. A repeat uses VASP. Our own scripts take slopes where runs give only forces or Berry phases, impose symmetry and sum rules, find the modes, and apply Gonze and Lee's formulas.", "caveats": ["It is sometimes given in P3, a subgroup of this structure's P3m1."]}, "caution": "Some of these results are doubtful; see the notes after them.", "structure": {"cell": {"a": 4.343, "c": 6.831}, "sites": [["Bi", "1a", 0, 0, 0], ["Te", "1b", "1/3", "2/3", 0.2517], ["I", "1c", "2/3", "1/3", 0.6913]], "relaxed_in": "PBE+D3", "starting_structure": "a calculated one from the Materials Project"}, "values": {"electronic_permittivity": 12.88, "static_permittivity": 27.3, "refractive_index": 3.589, "birefringence": 0.662, "lowest_optical_vibration_at_Γ_in_cm⁻¹": 64, "highest_vibration_at_Γ_without_the_longitudinal_shift_in_cm⁻¹": 151, "highest_vibration_at_Γ_with_the_longitudinal_shift_in_cm⁻¹": 153}, "notes_on_the_results": {"notes": ["Our DFT code calculated the response to a field and the vibrations at Γ by perturbation theory in PBE+D3, for the relaxed crystal. The k-mesh may be coarse for the vibrations. It wasn't refined further, since a small error in their forces would change the static permittivity by under 4%.", "Electronic permittivity ε∞, with the ions held: 14.41 in the plane of a and b and 9.82 along c, with a mean of 12.88. Well below the gap and above the vibrations, the mean gives a refractive index of 3.589, and the birefringence is 0.662, with the lower index for a field along c. In PBE+D3, whose gaps are usually too narrow, the least direct gap is only 1.15 eV, and spin–orbit coupling is left out, so the index and the figures that follow from it may be far off.", "Born charges in e, as means over directions: Bi +4.27 (principal values +1.94, +5.43 and +5.43), Te −1.77 (principal values −2.68, −2.68 and +0.05), I −2.50 (principal values −2.76, −2.76 and −1.98). For a shift and a field along c they are +1.94, +0.05 and −1.98.", "Static permittivity, with the ions free and the cell held: 35.0 in the plane of a and b and 11.8 along c, with a mean of 27.3. Of the 14.4 that the ions add to the mean, 11.1 comes from the vibration at 64 cm⁻¹ (kinetic energy 67% I and 32% Bi) and 2.62 from that at 108 cm⁻¹ (72% Te and 23% Bi). The polar vibrations' mean frequency, weighted by what each adds and taken over inverse squares, is 69 cm⁻¹.", "Optical vibrations at Γ, without the longitudinal shift, in cm⁻¹: 64* (×2), 98*, 108* (×2), 151*. Those marked * are infrared-active. The lowest one's kinetic energy is 67% I and 32% Bi, and the highest one's 53% Te and 45% Bi. With the field that a long polar wave brings, the highest frequency in any direction is 153 cm⁻¹, and that vibration's kinetic energy is 48% Bi and 48% Te."], "on_the_method": {"caveats": ["In PBE+D3, whose gaps are usually too narrow, the least direct gap is only 1.15 eV, and spin–orbit coupling is left out, so the index and the figures that follow from it may be far off."]}}, "run_times": {"this_calculation": ["Our DFT code, PBE+D3 DFPT Γ-point phonons, permittivity and Born charges with their ground state (3 atoms, 240 k-points, 288-point k-mesh for the field's response in a reduced basis): 3.1 min on 4 vCPUs (Intel Xeon)."]}}